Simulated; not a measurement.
{"formula": "Ag3Zn13", "space_group": "Amm2", "property": "plasma frequency and Fermi velocity", "method": {"name": "r²SCAN", "program": "The DFT code and BoltzTraP2 26.3.1", "known_error": "In our tests on 28 metals, its plasma frequencies missed the measured ones by 13% in the median and were mostly too high, most of all in the magnets Fe and FeSn, at 1.7 and 2.6 times the measured."}, "notes": ["BoltzTraP2 interpolated the bands from 6924 irreducible k-points. The sums over the Fermi surface are at 300 K, without spin–orbit coupling. The plasma frequency is Drude's, unscreened. All electrons are taken to have one mean free path λ, which isn't calculated. Correlations that make electrons heavier are left out."], "values": {"plasma_frequency_eV": 7.73, "rms_fermi_velocity_1e5_m_per_s": 10.5, "resistivity_times_mean_free_path_1e-16_ohm_m2": 9.4, "lowest_plasma_frequency_eV": 7.57, "highest_plasma_frequency_eV": 7.95, "resistivity_times_mean_free_path_along_best_axis_1e-16_ohm_m2": 8.95, "resistivity_times_mean_free_path_along_worst_axis_1e-16_ohm_m2": 9.75}, "structure": {"cell": {"a": 7.656, "b": 7.848, "c": 7.852}, "sites": [["Ag", "2a", 0, 0, 0], ["Ag", "4c", 0.2566, 0, 0.2629], ["Zn", "2a", 0, 0, 0.5112], ["Zn", "2b", 0.5, 0, 0.5159], ["Zn", "2b", 0.5, 0, 1.0048], ["Zn", "4c", 0.2526, 0, 0.7564], ["Zn", "4d", 0, 0.2498, 0.2554], ["Zn", "4e", 0.5, 0.2446, 0.7607], ["Zn", "8f", 0.2535, 0.2497, 0.5101]], "relaxed_in": "r²SCAN", "starting_structure": "a calculated one from the Alexandria database"}, "ground_state": {"method": "r²SCAN", "program": "dft", "energy_above_hull_meV_per_atom": 48, "magnetic_order": "none"}, "notes_on_the_results": {"notes": ["The plasma frequency is 7.95 eV along a, 7.67 along c and 7.57 along b, with a root mean square of 7.73. On their own k-mesh, these sums have 0.31 states per eV and atom at the Fermi level.", "The resistivity times λ is 8.95 × 10⁻¹⁶ Ω m² along a, 9.54 along c and 9.75 along b, with a harmonic mean of 9.40."]}, "run_times": {"this_property": ["r²SCAN single point with band energies, 16 runs (16 atoms, 192 k-points): from 17 s (bands at 62 k-points) to 2.6 min (bands at 1,384 k-points) on 16 vCPUs, summing to 21 min.", "BoltzTraP2, band interpolation and Boltzmann transport, 5 runs (16 atoms, 6 bands): from 10 s (154 irreducible k-points) to 47 s (2,592 irreducible k-points) on 4 vCPUs (AMD EPYC), summing to 96 s.", "BoltzTraP2, band interpolation and Boltzmann transport (16 atoms, 6 bands, 6,924 irreducible k-points): 2.5 min on 32 vCPUs (AMD EPYC).", "Together these used 6.9 vCPU-hours."]}}